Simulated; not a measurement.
{"formula": "K2FeF5", "space_group": "C2/m", "property": "effective masses", "method": {"name": "r²SCAN+U without spin–orbit coupling or phonons, as the bare bands' conductivity masses, averaged over each edge's carriers at 300 K", "program": "The DFT code and BoltzTraP2 26.3.1"}, "notes": ["A carrier's mass is the harmonic mean over directions.", "The distance to the next band is the least at one k-point, among the states within 0.1 eV of the edge.", "The moments are held in their order, which a real crystal may have lost at 300 K. Another order, even of nearly the same energy, can halve or double a heavy mass.", "Values are capped at 50 mₑ. A heavier mass is only rough, and the interpolation's noise can make it far too light.", "These masses can depend strongly on the U, and with the same U two codes differed by a quarter in one of our tests. Real carriers in such a crystal may hop as small polarons, which are left out.", "Coordinates of k are in the reciprocal axes of the conventional cell.", "The remaining notes are on the crystal's structure and ground state.", "In our tests on five chlorides and bromides, the gap in r²SCAN with a U was up to 1.5 eV too narrow. We have tested no fluoride, whose gap may be several eV too narrow.", "r²SCAN+U can choose the wrong magnetic order, or give one to a crystal that really has none."], "caution": "Some of these results are doubtful; see the notes after them.", "structure": {"cell": {"a": 13.051, "b": 5.716, "c": 7.259, "beta": 118.4}, "sites": [["K", "4i", 0.0276, 0, 0.7542], ["K", "4i", 0.3329, 0, 0.7282], ["Fe", "4i", 0.313, 0, 0.2224], ["F", "4e", 0.25, 0.25, 0], ["F", "4i", 0.1576, 0, 0.1937], ["F", "4i", 0.4438, 0, 0.1708], ["F", "8j", 0.1357, 0.2579, 0.5748]], "relaxed_in": "r²SCAN+U (U = 2.5 eV on Fe)", "starting_structure": "a measured one from the Crystallography Open Database"}, "values": {"electron_mass_mₑ": "over 50", "electron_masses_by_direction_mₑ": {"along b": 21, "at 8° from a": "over 50", "at 8° from the normal to the ab plane": "over 50"}, "electron_density_of_states_mass_mₑ": 29, "effective_density_of_conduction_states_at_300_K_per_cm3": 3.9e+21, "conduction_bottom_at": "zone-boundary point k = (0, 0, 0.5)", "distance_to_the_next_conduction_band_of_its_spin_eV": 0.03, "hole_mass_mₑ": "over 50", "hole_masses_by_direction_mₑ": {"along b": 25, "along a": "over 50", "normal to the ab plane": "over 50"}, "hole_density_of_states_mass_mₑ": 28, "effective_density_of_valence_states_at_300_K_per_cm3": 3.7e+21, "valence_top_at": "near k = (0, 0.62, 0)", "distance_to_the_next_valence_band_of_its_spin_eV": 0.09}, "ground_state": {"method": "r²SCAN+U", "program": "dft", "energy_above_hull_meV_per_atom": 0, "magnetic_order": "antiferromagnetic"}, "notes_on_the_results": {"notes": ["Electrons, whose edge lies at the zone-boundary point k = (0, 0, 0.5): 21.0 mₑ along b, 4600 at 8° from a and 14000 at 8° from the normal to the ab plane, with a harmonic mean of 63. Their density-of-states mass, with all bands and valleys, is 28.8 mₑ. At the edge's own wavevector, the next band of its spin lies 0.09 eV higher. Among the states within 0.1 eV of the edge, that vertical distance falls to about 0.03 eV.", "Holes, whose edge lies at a point near k = (0, 0.62, 0): 24.7 mₑ along b, 79 along a and 1800 normal to the ab plane, with a harmonic mean of 56. Their density-of-states mass, with all bands and valleys, is 27.7 mₑ. At the edge's own wavevector, the next band of its spin lies 0.36 eV lower. Among the states within 0.1 eV of the edge, that vertical distance falls to about 0.09 eV."], "on_the_method": {"known_error": "We have no test on magnets or on bands as narrow as its electrons' and holes', whose masses depend strongly on the functional and the U, and whose real carriers often hop as small polarons."}}, "run_times": {"this_property": ["r²SCAN+U single point with band energies, 5 runs (16 atoms, 200 k-points, spin-polarised): from 24 s (bands at 1 k-point) to 81 s (bands at 320 k-points) on 16 vCPUs (AMD EPYC), summing to 4.5 min.", "BoltzTraP2, band interpolation and Boltzmann transport (16 atoms, 10 bands, 232 irreducible k-points): 7 s on 4 vCPUs (AMD EPYC).", "Together these used 73 vCPU-minutes."]}}